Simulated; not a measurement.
{"formula": "V4Sn2CN", "space_group": "P-3m1", "property": "magnetocrystalline anisotropy and orbital moments", "method": {"name": "r²SCAN with spin–orbit coupling, in the projected form, by second variation, summed by tetrahedra", "program": "dft", "known_error": "On 20 ferromagnetic metals in our tests, given their measured structures and orders, it had the measured easy direction for 16 and the anisotropy constant within a factor of two for 10, but another order can reverse its sign. r²SCAN has no unique form for spins that can tilt. On 60 random magnets with small cells, in the DFT code but with smearing, older PAW data and coarser k-meshes, the spin–orbit part in its multicollinear form, which we trust less, differed from the projected form's by a median of 21%, and had the other sign for 6. In the projected form, second variation came within 10% of self-consistent runs for 56 of the 58 of those that had both."}, "notes": ["In the calculated order, spins are opposed in all of the V2–V2 pairs at 2.63 Å and in all of the V1–V1 pairs at 2.68 Å. An element's sites are numbered as they come in the structure. The real crystal's pattern can be another.", "The anisotropy is for 0 K, and includes the dipolar energy. We haven't tested the orbital moments against measurements.", "The remaining notes are on the crystal's structure and ground state.", "r²SCAN can give a metal moments that are too large, or that the real one lacks, and can choose the wrong order."], "structure": {"cell": {"a": 3.12, "c": 12.949}, "sites": [["V", "2d", "1/3", "2/3", 0.0766], ["V", "2d", "1/3", "2/3", 0.4261], ["Sn", "2d", "1/3", "2/3", 0.7503], ["C", "1a", 0, 0, 0], ["N", "1b", 0, 0, 0.5]], "relaxed_in": "r²SCAN", "starting_structure": "a calculated one from the Open Quantum Materials Database"}, "values": {"anisotropy_constant_MJ_per_m3": 0.3, "anisotropy_energy_meV_per_magnetic_atom": 0.051, "easy_axis": "c", "direction_is_clear_of_the_k_point_error": true, "orbital_moments_μB": {"spins along c": {"V1": -0.007, "V2": -0.015}, "spins along a": {"V1": -0.01, "V2": -0.017}}}, "ground_state": {"method": "r²SCAN", "program": "dft", "energy_above_hull_meV_per_atom": 85, "magnetic_order": "antiferromagnetic"}, "notes_on_the_results": {"notes": ["Spin–orbit coupling is added to the collinear state by second variation. In r²SCAN the spin moments within atomic spheres are V1 ±0.61, V2 ±1.25, Sn ±0.04 μB.", "The easy axis is c. Spins at right angles to it, along a, cost 0.051 meV per magnetic atom more, so K = 0.297 MJ/m³, to within about 0.027 from the k-points and how they are summed.", "In meV per magnetic atom, the energy along a less that along c is made of +0.069 from spin–orbit coupling in second variation with smearing, +0.001 from removing the smearing and −0.020 from the dipolar fields between the atoms (without a sample's shape). Half the change in each element's spin–orbit energy is V +0.030, Sn +0.039, C +0.000, N +0.000. That splits what two elements cause together equally between them, and would add up to the first part if second order were exact.", "Orbital moments are means over a site's atoms, projected on orthogonalised (Löwdin) atomic orbitals, in second variation, and positive where parallel to the atom's spin.", "The dipolar part is summed over the spin density of the run without spin–orbit coupling. It leaves out each atom's field on itself, taking an atom to be all the points that lie nearest to it. With touching spheres as the atoms, it would be −0.017 meV per magnetic atom, in place of −0.020.", "In its projected form, r²SCAN sees the spin density only along the direction that is being tested, so a tilt of the spins away from that direction has no exchange field.", "The finest k-mesh has 11,664 points. The directions' energies are summed on it by tetrahedra, which have no smearing but converge more slowly with the k-mesh. The density, the spin and orbital moments and the elements' shares have a Gaussian smearing of 0.1 eV. The PAW data and the cutoff, of 561 eV, are the defaults of the DFT code."]}, "run_times": {"this_property": ["r²SCAN single point (8 atoms, 432 k-points, spin-polarised): 33 s on 4 vCPUs (Intel Xeon).", "NumPy and SciPy, dipolar sum over the spin density: 4 s on 4 vCPUs (Intel Xeon).", "r²SCAN single point with force-theorem magnetic anisotropy, continued from the converged state, 2 runs (8 atoms, 432 k-points, spin-polarised): 3.9 min (3,456-point k-mesh for the non-self-consistent bands) and 8.2 min (11,664-point k-mesh for the non-self-consistent bands) on 4 vCPUs (Intel Xeon).", "Together these used 51 vCPU-minutes."]}}